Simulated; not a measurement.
{"formula": "Pd12Cu6Au", "space_group": "R-3", "property": "orbital make-up of the electronic states", "method": {"name": "r²SCAN, with Löwdin's projections of the states", "program": "our DFT code", "known_error": "In our tests on 61 crystals, our DFT code and VASP agreed within 0.05 eV on a centre and 1 point on a share nine times in ten, but another choice of orbitals often changes a share by 10 to 60% of itself, and typically moves a centre by 0.1 eV, or by 0.3 for an early metal's d and 0.7 for a metal's p."}, "notes": ["Our DFT code projects the states on free atoms' orbitals, made orthogonal by Löwdin's method, and our own script averages over energy, so counts and shares are approximate.", "A shell's centre is the mean energy of the middle 80% of its filled states, over all its element's atoms, and its marks are the means around their 10% and 90% points. Its count includes its share of the bonds, so a formally empty shell has one too.", "Energies are from the Fermi level, and states are counted down to −12 eV. A shell may have gaps between its marks, so its centre is a mean and needn't be a level. Weight in a distant band can pull a mark far out, and the centre too.", "Densities of states are of both spins, and are converged to about 5%, except beside narrow peaks and in dips. Those at the Fermi level are averaged over about 0.1 eV, so beside a steep edge they take in its tail.", "The rest of the states lies in shells that aren't named, such as most elements' outer s, or in no orbital, as between the atoms. Most metals' empty p shells aren't projected on, so their neighbours' counts and shares take in part of that weight.", "These states are calculated without spin–orbit coupling, which would split Au 5d."], "structure": {"cell": {"a": 11.822, "c": 6.631}, "sites": [["Pd", "18f", 0.0129, 0.1428, 0.6617], ["Pd", "18f", 0.0648, 0.5598, 0.6718], ["Cu", "18f", 0.0335, 0.2804, 0.33], ["Au", "3a", 0, 0, 0]], "relaxed_in": "r²SCAN", "starting_structure": "a calculated one from the Alexandria database"}, "values": {"filled_shells": {"Pd 4d": {"electrons_per_atom": 9.4, "centre_eV": -2.51, "lower_mark_eV": -4.7, "upper_mark_eV": -0.5}, "Cu 3d": {"electrons_per_atom": 9.8, "centre_eV": -2.01, "lower_mark_eV": -3.6, "upper_mark_eV": -0.7}, "Au 5d": {"electrons_per_atom": 9.7, "centre_eV": -4.31, "lower_mark_eV": -5.5, "upper_mark_eV": -1.4}}, "states_at_the_fermi_level_per_eV_per_atom": 1.05, "mean_states_per_eV_per_atom_in_ranges_from_the_fermi_level": {"−1.5 to 0 eV": 1.96, "−0.3 to 0 eV": 1.22, "0 to 0.3 eV": 0.52, "0 to 1.5 eV": 0.32}, "shares_at_the_fermi_level_percent": {"Pd 4d": 80, "Cu 3d": 10, "Au 5d": 2, "the rest": 9}, "states_at_the_fermi_level_per_eV_per_atom_of_its_element": {"Pd 4d": 1.33, "Cu 3d": 0.33, "Au 5d": 0.34}}, "ground_state": {"method": "r²SCAN", "program": "our DFT code", "energy_above_hull_meV_per_atom": 19, "magnetic_order": "none"}, "notes_on_the_results": {"notes": ["Within 1.5 eV of the Fermi level the density of states, per eV and atom and averaged over about 0.1 eV, is highest (2.44) at the lower end of that range. Within 1.5 eV of the Fermi level it is lowest (0.19) at the upper end of that range."]}, "run_times": {"this_property": ["Our DFT code, r²SCAN single point with density of states (19 atoms, 7×7×7 k-mesh, 12×12×12 k-mesh for the density of states): 2.6 min on 16 vCPUs (Intel Xeon)."]}}